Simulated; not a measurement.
{"formula": "SrCaW2O8", "space_group": "I-4m2", "property": "relaxed structure and formation energy", "method": {"name": "r²SCAN", "program": "dft", "known_error": "On oxides and halides in our tests, it missed measured formation enthalpies by 0.07 eV per atom and volumes by 1% on average. Its competing phases and elements may have used any of our builds. Put on one zero, their energies agreed within 0.13 meV per atom in nine of ten, but about one magnetic run in fifty ended in another state."}, "notes": ["A learned potential took the relaxation's first steps, and DFT finished it. No distortion of lower symmetry was looked for, except any that an order of spins or orbitals brings, so the crystal may be unstable against one.", "The values with spin–orbit coupling rest on a further run, with no atom moved. All the others leave it out.", "The hull is built from a list of measured and predicted phases of these elements, in the same method. Most of those were relaxed by a learned potential and then loosely by DFT, which in a few left the potential's cell as it was.", "In our tests the cohesive energies of 22 transition metals missed by 0.4 eV per atom on average, and a compound carries its elements' errors in proportion.", "A label such as W1 counts that element's sites, in the structure's order.", "The formation energy is relative to fcc Sr (ferromagnetic in r²SCAN, unlike the real metal; the moments lower that metal by about 8 meV per Sr atom), fcc Ca, bcc W and O₂ molecules.", "Our list of phases has no other structure of this formula, so none was compared.", "In a wide-gap oxide of Ti, V, Nb, Ta, Mo or W, the gap in r²SCAN is typically 0 to 15% below the measured edge of absorption, by our tests."], "structure": {"cell": {"a": 7.539, "c": 6.753}, "sites": [["Sr", "2a", 0, 0, 0], ["Ca", "2c", 0, 0.5, 0.25], ["W", "2b", 0, 0, 0.5], ["W", "2d", 0, 0.5, 0.75], ["O", "8i", 0.1882, 0, 0.6594], ["O", "8i", 0.3168, 0, 0.0849]], "relaxed_in": "r²SCAN", "before_relaxation": {"source": "a calculated one from the Alexandria database", "space_group": "I-4m2", "cell": {"a": 7.649, "c": 6.876}, "sites": [["Sr", "2a", 0, 0, 0], ["Ca", "2c", 0, 0.5, 0.25], ["W", "2b", 0, 0, 0.5], ["W", "2d", 0, 0.5, 0.75], ["O", "8i", 0.1892, 0, 0.6605], ["O", "8i", 0.3157, 0, 0.0842]]}}, "values": {"formation_energy_eV_per_atom": -2.82, "energy_above_hull_meV_per_atom": 63, "cohesive_energy_eV_per_atom": 6.37, "band_gap_eV": 4.99, "gap_is_direct": true, "least_direct_gap_eV": 4.99, "density_g_per_cm3": 5.39, "volume_Å3_per_atom": 15.99, "magnetic_order": "none", "formation_energy_with_spin_orbit_eV_per_atom": -2.812, "band_gap_with_spin_orbit_eV": 4.98, "least_direct_gap_with_spin_orbit_eV": 4.98, "dimensions_of_bonding": 3, "is_polar": false, "nearest_neighbours_Å": {"W–O": 1.77, "Ca–O": 2.43, "Sr–O": 2.46}, "neighbours": {"Sr": "8 O (4 at 2.46 and 4 at 2.70 Å) [distorted SrO₈ triangular dodecahedron]", "Ca": "8 O (4 at 2.43 and 4 at 2.65 Å) [distorted CaO₈ triangular dodecahedron]", "W1": "4 O at 1.78 Å [WO₄ tetrahedron]", "W2": "4 O at 1.77 Å [WO₄ tetrahedron, angles 102 to 113°]", "O1": "1 W at 1.78 Å, 1 Ca at 2.43 Å and 1 Sr at 2.70 Å", "O2": "1 W at 1.77 Å, 1 Sr at 2.46 Å and 1 Ca at 2.65 Å"}, "shortest_distances_of_other_pairs_Å": {"Sr–W": 3.38, "Ca–W": 3.38}, "lowest_mixture_of_other_formulas": [{"formula": "CaWO4", "space_group": "I4_1/a", "share_of_atoms": 0.5, "formation_energy_eV_per_atom": -2.876, "structure_is_from": "the Materials Project"}, {"formula": "SrWO4", "space_group": "I4_1/a", "share_of_atoms": 0.5, "formation_energy_eV_per_atom": -2.89, "structure_is_from": "the Materials Project"}], "energy_above_that_mixture_meV_per_atom": 63}, "notes_on_the_results": {"notes": ["Through its 8 O, Sr shares edges with 4 Ca and 2 W, and corners with 4 W. Through its 8 O, Ca shares edges with 4 Sr and 2 W, and corners with 4 W. Through its 4 O, W1 shares edges with 2 Sr, and corners with 4 Ca. Through its 4 O, W2 shares edges with 2 Ca, and corners with 4 Sr.", "No moments survive from a start with parallel spins.", "The band gap is direct, at Γ."]}, "run_times": {"relaxation_and_ground_state": ["The learned potential PET-MAD, first guess at the structure, which DFT may not use (12 atoms): 13 s on 4 vCPUs (AMD EPYC).", "r²SCAN single point, 3 runs (12 atoms): from 7 s (32 k-points) to 11 s (192 k-points) on 4 vCPUs (AMD EPYC), summing to 28 s.", "r²SCAN relaxation (12 atoms, 45 k-points, 5 steps): 18 s on 4 vCPUs (AMD EPYC).", "r²SCAN single point with band energies, 2 runs (12 atoms, 45 k-points): 9 s (bands at 9 k-points) and 13 s (bands at 36 k-points) on 4 vCPUs (AMD EPYC).", "r²SCAN+SOC single point with band energies (12 atoms, 32 k-points, bands at 8 k-points): 18 s on 4 vCPUs (AMD EPYC).", "Together these used 6.6 vCPU-minutes."]}}